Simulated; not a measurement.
{"formula": "Cs4KI5", "space_group": "I4/mmm", "property": "relaxed structure and formation energy", "method": {"name": "r²SCAN+rVV10", "program": "our DFT code"}, "notes": ["A learned potential took the relaxation's first steps, and DFT finished it. No distortion of lower symmetry was looked for, except any that an order of spins or orbitals brings, so the crystal may be unstable against one.", "The values with spin–orbit coupling rest on a further run, with no atom moved. All the others leave it out. In our tests on six compounds, our DFT code and VASP differed by 0.01 eV per atom on average in the coupling's effect on the formation energy.", "The hull is built from a list of measured and predicted phases of these elements, in the same method. Most of those were relaxed by a learned potential and then loosely by DFT, which in a few left the potential's cell as it was.", "A label such as Cs1 counts that element's sites, in the structure's order.", "The formation energy is relative to bcc Cs, bcc K and solid I₂.", "Our list of phases has no other structure of this formula, so none was compared.", "The gap of a halide in r²SCAN+rVV10 is typically 25 to 35% too narrow, by our tests.", "With spin–orbit coupling a gap in r²SCAN+rVV10 is usually too narrow, so it needn't be nearer the real one than the gap without."], "values": {"formation_energy_eV_per_atom": -1.733, "energy_above_hull_meV_per_atom": 47, "cohesive_energy_eV_per_atom": 2.86, "band_gap_eV": 4.37, "gap_is_direct": true, "least_direct_gap_eV": 4.37, "density_g_per_cm3": 3.7, "volume_Å3_per_atom": 54.14, "magnetic_order": "none", "formation_energy_with_spin_orbit_eV_per_atom": -1.72, "band_gap_with_spin_orbit_eV": 4.07, "least_direct_gap_with_spin_orbit_eV": 4.07, "dimensions_of_bonding": 3, "is_polar": false, "nearest_neighbours_Å": {"K–I": 3.57, "Cs–I": 3.73}, "neighbours": {"Cs1": "6 I (4 at 3.79, 1 at 3.83 and 1 at 3.89 Å) [CsI₆ octahedron]", "Cs2": "6 I (1 at 3.73, 4 at 3.79 and 1 at 3.83 Å) [CsI₆ octahedron]", "K": "6 I (2 at 3.57 and 4 at 3.79 Å) [KI₆ octahedron]", "I1": "2 Cs at 3.73 Å and 4 K at 3.79 Å", "I2": "1 K at 3.57 Å and 5 Cs (4 at 3.79 and 1 at 3.89 Å)", "I3": "6 Cs (4 at 3.79 and 2 at 3.83 Å)"}, "lowest_mixture_of_other_formulas": [{"formula": "CsI", "space_group": "Pm-3m", "share_of_atoms": 0.8, "formation_energy_eV_per_atom": -1.802, "structure_is_from": "the Materials Project"}, {"formula": "KI", "space_group": "Fm-3m", "share_of_atoms": 0.2, "formation_energy_eV_per_atom": -1.693, "structure_is_from": "the Materials Project"}], "energy_above_that_mixture_meV_per_atom": 47}, "structure": {"cell": {"a": 5.36, "c": 37.693}, "sites": [["Cs", "4e", 0, 0, 0.1977], ["Cs", "4e", 0, 0, 0.4011], ["K", "2a", 0, 0, 0], ["I", "2b", 0, 0, 0.5], ["I", "4e", 0, 0, 0.0946], ["I", "4e", 0, 0, 0.2994]], "relaxed_in": "r²SCAN+rVV10", "before_relaxation": {"source": "a calculated one from the Alexandria database", "space_group": "I4/mmm", "cell": {"a": 5.477, "c": 38.485}, "sites": [["Cs", "4e", 0, 0, 0.1985], ["Cs", "4e", 0, 0, 0.4013], ["K", "2a", 0, 0, 0], ["I", "2b", 0, 0, 0.5], ["I", "4e", 0, 0, 0.0942], ["I", "4e", 0, 0, 0.3004]]}}, "notes_on_the_results": {"notes": ["The relaxed crystal is itself among the listed phases, one from Alexandria.", "No moments survive from a start with parallel spins.", "The band gap is direct, at Γ."], "on_the_method": {"known_error": "On compounds with a large volume per atom in our tests, it missed measured formation enthalpies by 0.06 eV per atom and volumes by 1.7% on average. Its competing phases and elements may have used any of our builds. Put on one zero, their energies agreed within 0.13 meV per atom in nine of ten, but about one magnetic run in fifty ended in another state."}}, "run_times": {"relaxation_and_ground_state": ["The learned potential PET-MAD, first guess at the structure, which DFT may not use (10 atoms): 13 s on 4 vCPUs (AMD EPYC).", "Our DFT code, r²SCAN+rVV10 single point, 2 runs (10 atoms, 25 k-points): 11 s and 25 s (spin-polarised) on 4 vCPUs (Intel Xeon).", "Our DFT code, r²SCAN+rVV10 relaxation (10 atoms, 25 k-points, 6 steps): 37 s on 4 vCPUs (Intel Xeon).", "Our DFT code, r²SCAN+rVV10 relaxation (10 atoms, 81 k-points, 2 steps): 6 s on 16 vCPUs (AMD EPYC).", "Our DFT code, r²SCAN+rVV10 single point with band energies (10 atoms, 25 k-points, bands at 29 k-points): 9 s on 16 vCPUs (Intel Xeon).", "Our DFT code, r²SCAN+rVV10 single point with band energies (10 atoms, 25 k-points, bands at 3 k-points): 18 s on 4 vCPUs (Intel Xeon).", "Our DFT code, r²SCAN+rVV10+SOC single point with band energies, 2 runs (10 atoms, 25 k-points): 7 s (bands at 8 k-points) and 11 s (with a search for the band edges over many further k-points) on 16 vCPUs (AMD EPYC).", "Together these used 16 vCPU-minutes."]}}